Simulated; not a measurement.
{"formula": "SrPdGaGe2", "space_group": "I-4m2", "property": "electric field gradients and quadrupole couplings", "method": {"name": "r²SCAN", "program": "our DFT code", "known_error": "In our tests on 74 crystals, 83 quadrupole couplings of various elements lay typically 10% from the measured ones, and within 25% four times in five, though small ones can be far off."}, "notes": ["The gradients are for atoms at rest. Vzz is the tensor's principal value of largest size. A coupling is the size of eQVzz/h, for the isotope's tabulated quadrupole moment Q (Stone, IAEA, INDC(NDS)-0833, 2021).", "The gradient at Pd is what is left of large parts that cancel. In our repeats of gradients over 0.3 × 10²¹ V/m² that passed our other checks, our DFT code's and VASP's sizes differed by over a quarter at 3 of 36 sites of Pd and 12 of 55 of Pt."], "caution": "Some of these results are doubtful; see the notes after them.", "values": {"sites": {"Sr": {"Vzz_1e21_V_per_m2": 0.35, "asymmetry": 0.0, "isotope": "87Sr", "quadrupole_coupling_size_MHz": 2.55, "highest_NQR_line_MHz": 0.425}, "Pd": {"Vzz_1e21_V_per_m2": -3.36, "asymmetry": 0.0, "isotope": "105Pd", "quadrupole_coupling_size_MHz": 53.6, "highest_NQR_line_MHz": 16.1}, "Ga": {"Vzz_1e21_V_per_m2": -4.41, "asymmetry": 0.0, "Vzz_axis": "along c", "isotope": "69Ga", "quadrupole_coupling_size_MHz": 18.2, "highest_NQR_line_MHz": 9.12}, "Ge": {"Vzz_1e21_V_per_m2": -6.97, "asymmetry": 0.67, "isotope": "73Ge", "quadrupole_coupling_size_MHz": 33.0, "highest_NQR_line_MHz": 5.3}}}, "structure": {"cell": {"a": 4.326, "c": 10.768}, "sites": [["Sr", "2a", 0, 0, 0], ["Pd", "2c", 0, 0.5, 0.25], ["Ga", "2d", 0, 0.5, 0.75], ["Ge", "4e", 0, 0, 0.3807]], "relaxed_in": "r²SCAN", "starting_structure": "a calculated one from the Alexandria database"}, "ground_state": {"method": "r²SCAN", "program": "our DFT code", "energy_above_hull_meV_per_atom": 33, "magnetic_order": "none"}, "notes_on_the_results": {"notes": ["By Löwdin's projections, Ga's p orbital along the axis of Vzz holds 0.75 electrons, and the two across it 0.67 each on average. These counts move charge from anions to cations, so they compare only between sites with like neighbours, and to about 0.03 electron. In our tests an imbalance of under 0.2 electron followed the gradient poorly.", "At Sr, Pd and Ge, a coarser mesh of k-points may change the gradient by up to a quarter, or by 0.04 × 10²¹ V/m² where it is small."]}, "run_times": {"this_property": ["Our DFT code, r²SCAN single point with electric field gradients, 2 runs (5 atoms): 23 s (1,944 k-points) and 42 s (4,000 k-points) on 4 vCPUs (AMD EPYC).", "Our DFT code, r²SCAN single point (5 atoms, 864 k-points): 20 s on 4 vCPUs (AMD EPYC).", "Together these used 5.7 vCPU-minutes."]}}